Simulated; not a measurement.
{"formula": "WMo3Te2S6", "space_group": "P-6m2", "property": "Bader charges", "method": {"name": "r²SCAN+rVV10, with Bader's analysis of the density", "program": "our DFT code", "known_error": "In our tests on over 100 crystals, our DFT code's and VASP's mean charges of an element differed by 0.01 e in the median, and by about 0.3 e at most, in perchlorates, where our DFT code's match a calculation with all the electrons."}, "notes": ["Sites are numbered by element in the order of the structure's list, and are given only where an element's atoms differ by 0.05 e or more.", "A Bader charge is not an oxidation state: in a salt it's usually smaller, and in an alloy it also counts how the atoms share the space.", "Our own script averages the atoms' charges, and gives any maximum of the density on a bond between two like atoms of a non-metal or metalloid to those atoms.", "Electrons between the atoms, as in an electride, count as an atom's unless the density has a maximum there.", "The values leave out spin–orbit coupling."], "caution": "The crystal's structure or ground state is in some doubt; see the notes after the results.", "structure": {"cell": {"a": 3.254, "c": 25.834}, "sites": [["W", "1a", 0, 0, 0], ["Mo", "1b", 0, 0, 0.5], ["Mo", "2h", "1/3", "2/3", 0.2387], ["Te", "2h", "1/3", "2/3", 0.4259], ["S", "2g", 0, 0, 0.1795], ["S", "2g", 0, 0, 0.2979], ["S", "2h", "1/3", "2/3", 0.0594]], "relaxed_in": "r²SCAN+rVV10", "starting_structure": "a calculated one from the Alexandria database"}, "values": {"mean_charges_e": {"W": 1.48, "Mo": 1.08, "Te": -0.25, "S": -0.7}, "charges_of_unlike_sites_e": {"Mo1": 0.57, "Mo2": 1.34, "S1": -0.67, "S2": -0.7, "S3": -0.74}, "mean_basin_volumes_Å3": {"W": 13.2, "Mo": 13.5, "Te": 26.4, "S": 21.7}}, "ground_state": {"method": "r²SCAN+rVV10", "program": "our DFT code", "energy_above_hull_meV_per_atom": 63, "magnetic_order": "none"}, "repeats": [{"of": "Bader's analysis", "report": ["The program critic2 divided VASP's r²SCAN+rVV10 density of our DFT code's structure among the atoms by Bader's method.", "Bader charges, in e, as each element's mean: W +1.45, Mo +1.05, Te −0.23 and S −0.69.", "Where an element's atoms differ, their charges by site are: Mo1 +0.53, Mo2 +1.32, S1 −0.66, S2 −0.69 and S3 −0.72."]}], "notes_on_the_results": {"notes": ["The remaining notes are on the crystal's structure and ground state.", "The ground state's bands, in r²SCAN+rVV10, touch or overlap only slightly, and that functional can close a real gap."]}, "run_times": {"this_property": ["Our DFT code, r²SCAN+rVV10 single point with Bader charges (12 atoms, 450 k-points): 54 s on 4 vCPUs (AMD EPYC)."]}}